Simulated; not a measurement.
{"formula": "CsCrSn2Br8", "space_group": "P-1", "property": "magnetic ground state among collinear orders", "method": {"name": "r²SCAN+U+rVV10 (U = 1 eV on Cr)", "program": "dft", "known_error": "On oxides and halides with a U in our tests, it told rightly whether a magnet has a net moment or is an antiferromagnet in 158 of 184, missed measured ordered moments by 0.3 μB on average, and gave an order to 10 of 11 that really have none. Its competing phases and elements may have used any of our builds. Put on one zero, their energies agreed within 0.13 meV per atom in nine of ten, but about one magnetic run in fifty ended in another state."}, "notes": ["The moments are spins alone, and a site's is that within a sphere whose radius is about 0.4 of its atom's shortest bond.", "A label such as Br1 counts that element's sites, in the structure's order.", "The values with spin–orbit coupling rest on a further run, with no atom moved and the spins started along c. All the others leave it out.", "In our tests on five chlorides and bromides, the gap in r²SCAN with a U was up to 1.5 eV too narrow."], "caution": "Some of these results are doubtful; see the notes after them.", "values": {"magnetic_order": "antiferromagnetic", "kind_of_order_is_decided_in_this_method": true, "net_moment_μB_per_formula_unit": 0.0, "site_moments_μB": {"Cr": [2.9, -2.9], "Br1": [0.03, -0.03]}, "with_spin_orbit": {"sizes_of_spin_moments_μB": {"Cr": 2.9}}, "without_it_on_the_same_k_points": {"sizes_of_spin_moments_μB": {"Cr": 2.9}}, "list_of_orders": [{"order": "the ground state's order (spins opposed in all of the Cr–Cr pairs at 6.97 Å, all at 7.10 Å and none at 8.38 Å)", "energy_meV_per_magnetic_atom": -1.2}, {"order": "spins opposed in none of the Cr–Cr pairs at 6.97 Å, all at 7.10 Å and all at 8.38 Å", "energy_meV_per_magnetic_atom": -1.2}, {"order": "spins opposed in all of the Cr–Cr pairs at 6.97 Å, all at 7.10 Å and all at 8.38 Å", "energy_meV_per_magnetic_atom": -1.2}, {"order": "spins opposed in none of the Cr–Cr pairs at 6.97 Å, all at 7.10 Å and none at 8.38 Å", "energy_meV_per_magnetic_atom": -1.1}, {"order": "parallel spins", "energy_meV_per_magnetic_atom": 0}]}, "structure": {"cell": {"a": 7.099, "b": 6.968, "c": 8.379, "alpha": 73, "beta": 89.34, "gamma": 90.56}, "sites": [["Cs", "1a", 0, 0, 0], ["Cr", "1g", 0, 0.5, 0.5], ["Sn", "2i", 0.4495, 0.4952, 0.2602], ["Br", "2i", 0.0463, 0.424, 0.224], ["Br", "2i", 0.2458, 0.7753, 0.406], ["Br", "2i", 0.2481, 0.2473, 0.6238], ["Br", "2i", 0.4643, 0.7752, 0.9528]], "relaxed_in": "r²SCAN+U+rVV10 (U = 1 eV on Cr)", "starting_structure": "a calculated one from the Alexandria database"}, "ground_state": {"method": "r²SCAN+U+rVV10", "program": "dft", "energy_above_hull_meV_per_atom": 22}, "notes_on_the_results": {"notes": ["By their coarse meshes of k-points, the list's energies can be several meV off.", "Spins are opposed in all of the Cr–Cr pairs at 6.97 Å and in all at 7.10 Å. The spins form alternating (1 −1 0) layers, 4.9 Å apart. With its spins parallel, the net moment is 3.00 μB per formula unit, which counts the spin outside the spheres too.", "This is the lowest state found from 13 collinear starts. The list's distances and energies, per Cr, are from rougher runs with fewer k-points, on the structure relaxed from parallel spins. With the full k-points, and relaxed only where that promised a gain, this state lies 1.2 meV per Cr below parallel spins. Relaxing this order promised next to no gain, so its structure is the one to which the parallel start relaxed. The list leaves out further states, from 0.0 up."]}}